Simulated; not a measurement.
{"material": "amorphous Sr₀.₉Nb₀.₁O₁.₁₅ on GaP", "family": "amorphous insulators on silicon, germanium and other cubic channels", "design": {"channel": "GaP", "host": "Sr", "guest": "Nb", "share": 0.1, "nitrogen": 0}, "what": "one periodic stack of amorphous Sr₀.₉Nb₀.₁O₁.₁₅ and GaP(001), with two interfaces", "formula": "Ga48Nb6Sr49O76P40", "method": "A stack is periodic, with two abrupt interfaces on GaP(001), and has no native oxide, interlayer, hydrogen or fixed charge. Both of the channel's faces end in Ga. The insulator has just enough extra anions to take the electrons of the faces' cut bonds. The insulator was melted and quenched between the faces by the learned potential PET-MAD, with every mass set to 25 u, under restraints that keep the channel whole, its back bonds free of anions, the anions apart and the film unpolarised. Then r²SCAN relaxed it for up to about eight steps at one k-point, with the channel's inner planes held, and lined up the two sides by the potentials at their atoms. The insulator's edges are medians over 6 cells of the glass alone, which PET-MAD quenched and r²SCAN relaxed. They are from PBE0 with 1/ε∞ of exact exchange, in one snapshot of PET-MAD's zero-point and 300 K vibrations. The channel's edges are HSE06's at r²SCAN's lattice, with the valence edge raised as spin–orbit coupling raises r²SCAN's. The code is our DFT code, but for the channel's lattice and spin–orbit shift and the glass's ε∞, which are VASP's.", "check_against_measurements": {"summary": "This method failed its check, against internal photoemission from one group on 12 channels and photoemission from seven groups on silicon. Between channels, a change in the insulator's conduction edge over the channel's valence edge was 0.68 eV off (root mean square), where 0.5 was allowed and predicting no change gives 0.70. A change of insulator was 0.69 eV off for electrons, against 0.64, and 0.87 for holes, against 0.92. Without silica, both were about twice as far off as predicting no change. Against internal photoemission, the conduction edges of insulators other than silica lay 0.5 eV too low on silicon, on average, and 0.5 eV too high on germanium. Barriers for holes were 0.7 eV too high on average, and Al₂O₃'s and HfO₂'s on silicon 0.9 to 2.3 eV too high. Nine of the alloy channels weren't compared, SiGe among them. The channel's gap, which the barrier for electrons subtracts, is unchecked, as are the density, the permittivity and the bonds.", "properties": {}}, "caveats": ["The potential feels no long-range field, and it sets where the ions near the interface end up, and so the interface's dipole. Melting eight pairs again in r²SCAN moved their mean barriers by up to 0.7 eV, and the standard errors leave that out.", "A stack has a gap if r²SCAN gives it over 0.3 eV at its one k-point. The others are averaged in, and the mean is unsound if they are the majority.", "By our own rule, a cell is partly crystallised if its cations' strongest Bragg peak is over half a perfect crystal's. Glassy ones have 0.15 to 0.4 of it, and some lie between.", "The hybrid's gaps of these glasses can miss those of real films by about 2 eV either way. Silica's is 9.9 eV against a measured 8.9 (Afanas'ev and Stesmans, 2000)."], "this_stack": {"electron_barrier_ev": 0.321, "hole_barrier_ev": 1.846, "r2scan_gap_at_one_k_point_ev": 2.02}, "mean_of_all_stacks": {"electron_barrier_ev": 0.471, "hole_barrier_ev": 1.696, "percent_with_a_gap": 100.0}, "partly_crystallised": false, "strongest_bragg_peak_of_the_cations": 0.22, "mean_atom_of_the_channel_faces": {"bonds_to_insulator_anions": 1.938, "bonds_to_insulator_cations": 0.0, "bonds_along_the_face": 0.0, "share_with_under_four_bonds": 0.062}, "largest_force_left_ev_angstrom": 0.082, "quench_ps": 13.8, "structure_from_learned_potential": {"lattice_angstrom": [[10.9, 0.0, 0.0], [0.0, 10.9, 0.0], [0.0, 0.0, 38.702]], "sites_fractional": [["Ga", 0.9866, 0.9842, 0.3497], ["Ga", 0.2571, 0.271, 0.3572], ["Ga", 0.9664, 0.4638, 0.3536], ["Ga", 0.2661, 0.7509, 0.3456], ["Ga", 0.5427, 0.0275, 0.3567], ["Ga", 0.7545, 0.2409, 0.3501], ["Ga", 0.5003, 0.4788, 0.3535], ["Ga", 0.7608, 0.7641, 0.3537], ["P", 0.12, 0.372, 0.3192], ["P", 0.376, 0.1241, 0.3228], ["P", 0.1246, 0.8674, 0.3152], ["P", 0.3897, 0.6196, 0.3167], ["P", 0.6281, 0.3694, 0.3165], ["P", 0.881, 0.1217, 0.315], ["P", 0.6268, 0.8784, 0.318], ["P", 0.8675, 0.6179, 0.3186], ["Ga", 0.0025, 0.2505, 0.2814], ["Ga", 0.2548, 0.0029, 0.2829], ["Ga", 0.9944, 0.7414, 0.2815], ["Ga", 0.2476, 0.4983, 0.2828], ["Ga", 0.496, 0.2461, 0.283], ["Ga", 0.7501, 0.9985, 0.2814], ["Ga", 0.5045, 0.755, 0.2815], ["Ga", 0.7471, 0.4991, 0.2814], ["P", 0.125, 0.125, 0.2464], ["P", 0.375, 0.375, 0.2464], ["P", 0.125, 0.625, 0.2464], ["P", 0.375, 0.875, 0.2464], ["P", 0.625, 0.125, 0.2464], ["P", 0.875, 0.375, 0.2464], ["P", 0.625, 0.625, 0.2464], ["P", 0.875, 0.875, 0.2464], ["Ga", 0.0, 0.0, 0.2112], ["Ga", 0.25, 0.25, 0.2112], ["Ga", 0.0, 0.5, 0.2112], ["Ga", 0.25, 0.75, 0.2112], ["Ga", 0.5, 0.0, 0.2112], ["Ga", 0.75, 0.25, 0.2112], ["Ga", 0.5, 0.5, 0.2112], ["Ga", 0.75, 0.75, 0.2112], ["P", 0.125, 0.375, 0.176], ["P", 0.375, 0.125, 0.176], ["P", 0.125, 0.875, 0.176], ["P", 0.375, 0.625, 0.176], ["P", 0.625, 0.375, 0.176], ["P", 0.875, 0.125, 0.176], ["P", 0.625, 0.875, 0.176], ["P", 0.875, 0.625, 0.176], ["Ga", 0.0, 0.25, 0.1408], ["Ga", 0.25, 0.0, 0.1408], ["Ga", 0.0, 0.75, 0.1408], ["Ga", 0.25, 0.5, 0.1408], ["Ga", 0.5, 0.25, 0.1408], ["Ga", 0.75, 0.0, 0.1408], ["Ga", 0.5, 0.75, 0.1408], ["Ga", 0.75, 0.5, 0.1408], ["P", 0.125, 0.125, 0.1056], ["P", 0.375, 0.375, 0.1056], ["P", 0.125, 0.625, 0.1056], ["P", 0.375, 0.875, 0.1056], ["P", 0.625, 0.125, 0.1056], ["P", 0.875, 0.375, 0.1056], ["P", 0.625, 0.625, 0.1056], ["P", 0.875, 0.875, 0.1056], ["Ga", 0.9996, 0.9998, 0.0704], ["Ga", 0.2541, 0.2478, 0.0696], ["Ga", 0.0027, 0.4995, 0.0666], ["Ga", 0.2474, 0.7439, 0.0699], ["Ga", 0.5016, 0.0003, 0.0715], ["Ga", 0.7573, 0.2507, 0.0695], ["Ga", 0.5016, 0.4983, 0.0705], ["Ga", 0.7508, 0.7516, 0.0693], ["P", 0.1389, 0.3638, 0.0288], ["P", 0.3836, 0.1223, 0.035], ["P", 0.1163, 0.8673, 0.0356], ["P", 0.3703, 0.6143, 0.0349], ["P", 0.6347, 0.3808, 0.035], ["P", 0.888, 0.1304, 0.0332], ["P", 0.6252, 0.8837, 0.0352], ["P", 0.874, 0.6348, 0.0294], ["Ga", 0.0521, 0.2025, 0.9939], ["Ga", 0.2586, 0.9816, 0.0054], ["Ga", 0.9671, 0.794, 0.9936], ["Ga", 0.2981, 0.4551, 0.9943], ["Ga", 0.523, 0.2424, 0.0017], ["Ga", 0.7479, 0.0174, 0.0009], ["Ga", 0.4865, 0.7582, 0.0055], ["Ga", 0.7139, 0.539, 0.9977], ["O", 0.662, 0.8406, 0.6617], ["O", 0.3268, 0.528, 0.4593], ["O", 0.1296, 0.216, 0.6474], ["Sr", 0.671, 0.9078, 0.6017], ["O", 0.9475, 0.4232, 0.8978], ["Sr", 0.7948, 0.2912, 0.9314], ["O", 0.0545, 0.6891, 0.5952], ["Sr", 0.8596, 0.4901, 0.8463], ["Sr", 0.8229, 0.1888, 0.6011], ["Sr", 0.1503, 0.3412, 0.7843], ["Sr", 0.747, 0.7638, 0.8203], ["O", 0.2843, 0.0802, 0.5427], ["O", 0.3406, 0.9506, 0.8138], ["O", 0.486, 0.7515, 0.9189], ["O", 0.388, 0.0439, 0.8919], ["O", 0.0637, 0.6832, 0.4557], ["O", 0.5574, 0.5123, 0.397], ["Sr", 0.0141, 0.5042, 0.9493], ["O", 0.9195, 0.6479, 0.8021], ["Sr", 0.9964, 0.1811, 0.4223], ["Sr", 0.6183, 0.7524, 0.5228], ["Sr", 0.51, 0.6872, 0.6701], ["Sr", 0.2006, 0.7338, 0.66], ["Sr", 0.6315, 0.3124, 0.6599], ["O", 0.754, 0.3979, 0.4719], ["O", 0.1152, 0.0544, 0.7912], ["O", 0.2894, 0.5091, 0.8134], ["Sr", 0.272, 0.3816, 0.6861], ["Nb", 0.6315, 0.3632, 0.5038], ["Sr", 0.9229, 0.2178, 0.6896], ["O", 0.0725, 0.2895, 0.4735], ["Sr", 0.3198, 0.8572, 0.5728], ["O", 0.5174, 0.9236, 0.5486], ["O", 0.2719, 0.6365, 0.5419], ["O", 0.8709, 0.881, 0.3694], ["Sr", 0.0562, 0.2568, 0.8783], ["O", 0.1181, 0.9642, 0.8638], ["O", 0.4275, 0.354, 0.9762], ["O", 0.9989, 0.2772, 0.7428], ["O", 0.801, 0.8667, 0.5442], ["O", 0.8401, 0.352, 0.6425], ["Sr", 0.3397, 0.6354, 0.7572], ["O", 0.3528, 0.7781, 0.7081], ["O", 0.3917, 0.7331, 0.62], ["O", 0.0831, 0.9928, 0.6923], ["O", 0.2808, 0.6944, 0.8676], ["O", 0.9727, 0.1462, 0.5493], ["Sr", 0.9749, 0.533, 0.6393], ["Sr", 0.9502, 0.3647, 0.5186], ["O", 0.1514, 0.0708, 0.9771], ["O", 0.3682, 0.3903, 0.3675], ["O", 0.4701, 0.4614, 0.6637], ["O", 0.607, 0.1231, 0.6189], ["O", 0.2181, 0.2372, 0.4025], ["Sr", 0.4587, 0.8625, 0.8636], ["O", 0.2468, 0.2123, 0.8393], ["O", 0.1156, 0.4463, 0.5568], ["O", 0.9933, 0.5485, 0.393], ["Sr", 0.1255, 0.0734, 0.4999], ["O", 0.3672, 0.8682, 0.9823], ["Sr", 0.3563, 0.5166, 0.6079], ["Sr", 0.2814, 0.0054, 0.4051], ["Sr", 0.3292, 0.4363, 0.5191], ["O", 0.7164, 0.1512, 0.6984], ["Sr", 0.4196, 0.3665, 0.4272], ["O", 0.0398, 0.7562, 0.9518], ["O", 0.5879, 0.8447, 0.4689], ["O", 0.0689, 0.0103, 0.3895], ["Sr", 0.0392, 0.7705, 0.402], ["Sr", 0.9971, 0.9139, 0.5791], ["O", 0.663, 0.1321, 0.376], ["O", 0.2692, 0.7715, 0.3911], ["Sr", 0.1738, 0.2323, 0.5801], ["Sr", 0.4945, 0.5278, 0.9366], ["Sr", 0.9076, 0.1568, 0.7851], ["Nb", 0.213, 0.0445, 0.8306], ["Sr", 0.4394, 0.2347, 0.8696], ["O", 0.6352, 0.1309, 0.9769], ["O", 0.597, 0.6556, 0.9818], ["O", 0.4482, 0.4593, 0.8773], ["O", 0.6628, 0.2094, 0.8746], ["O", 0.849, 0.9104, 0.9737], ["O", 0.1005, 0.8007, 0.5302], ["Sr", 0.7216, 0.7408, 0.9258], ["Sr", 0.4851, 0.1587, 0.5687], ["O", 0.9818, 0.6907, 0.6839], ["O", 0.6636, 0.9444, 0.8945], ["O", 0.1632, 0.7513, 0.7689], ["O", 0.781, 0.6804, 0.8717], ["O", 0.1872, 0.5168, 0.6469], ["Sr", 0.7223, 0.9444, 0.4214], ["Sr", 0.2318, 0.9301, 0.7426], ["O", 0.8714, 0.9893, 0.6224], ["O", 0.2712, 0.9558, 0.4644], ["O", 0.4995, 0.9489, 0.3964], ["O", 0.2556, 0.5338, 0.9542], ["Nb", 0.0937, 0.6254, 0.5521], ["O", 0.8611, 0.3417, 0.3758], ["Sr", 0.8721, 0.8805, 0.6759], ["O", 0.5662, 0.5076, 0.5197], ["Sr", 0.4974, 0.9837, 0.9408], ["O", 0.1976, 0.9655, 0.6205], ["O", 0.9509, 0.5911, 0.526], ["O", 0.7739, 0.003, 0.8257], ["Nb", 0.7496, 0.063, 0.8704], ["O", 0.702, 0.2618, 0.538], ["O", 0.3681, 0.3338, 0.5732], ["Sr", 0.2645, 0.7387, 0.934], ["Sr", 0.5606, 0.0247, 0.6776], ["Sr", 0.9245, 0.7797, 0.4934], ["O", 0.8911, 0.1028, 0.8947], ["Sr", 0.2488, 0.7385, 0.4808], ["Sr", 0.4948, 0.7296, 0.4165], ["Sr", 0.1263, 0.4764, 0.439], ["O", 0.9943, 0.2595, 0.9534], ["O", 0.5035, 0.6722, 0.8241], ["O", 0.7568, 0.4931, 0.954], ["Nb", 0.1892, 0.0637, 0.6602], ["Sr", 0.0231, 0.6074, 0.7416], ["Sr", 0.7978, 0.0593, 0.516], ["Sr", 0.4484, 0.0148, 0.4928], ["O", 0.8935, 0.0057, 0.4634], ["Nb", 0.3848, 0.5784, 0.8469], ["O", 0.2126, 0.4815, 0.7378], ["Sr", 0.0225, 0.9809, 0.9313], ["Sr", 0.0983, 0.7473, 0.8256], ["O", 0.3338, 0.0935, 0.6841], ["Sr", 0.7706, 0.5132, 0.4136], ["O", 0.5022, 0.2698, 0.4851], ["O", 0.9715, 0.3048, 0.8245], ["O", 0.7147, 0.7255, 0.3983]]}, "structure_after_r2scan": {"lattice_angstrom": [[10.9, 0.0, 0.0], [0.0, 10.9, 0.0], [0.0, 0.0, 38.702]], "sites_fractional": [["Ga", 0.9867, 0.9866, 0.3505], ["Ga", 0.258, 0.2731, 0.3583], ["Ga", 0.9655, 0.4655, 0.3543], ["Ga", 0.2654, 0.7538, 0.3472], ["Ga", 0.541, 0.0295, 0.3567], ["Ga", 0.7534, 0.2431, 0.3505], ["Ga", 0.4976, 0.4825, 0.3546], ["Ga", 0.7598, 0.7676, 0.3547], ["P", 0.1198, 0.3729, 0.3197], ["P", 0.3758, 0.1264, 0.3229], ["P", 0.1239, 0.8689, 0.3157], ["P", 0.3887, 0.6229, 0.3173], ["P", 0.6262, 0.372, 0.3171], ["P", 0.8808, 0.1238, 0.3153], ["P", 0.627, 0.8803, 0.3181], ["P", 0.8661, 0.6191, 0.3192], ["Ga", 0.0031, 0.2514, 0.2815], ["Ga", 0.2548, 0.003, 0.2832], ["Ga", 0.9946, 0.7416, 0.282], ["Ga", 0.2479, 0.4993, 0.2833], ["Ga", 0.4962, 0.2472, 0.2832], ["Ga", 0.7512, 0.9993, 0.2815], ["Ga", 0.5048, 0.7558, 0.2817], ["Ga", 0.747, 0.4994, 0.2817], ["P", 0.125, 0.125, 0.2464], ["P", 0.375, 0.375, 0.2464], ["P", 0.125, 0.625, 0.2464], ["P", 0.375, 0.875, 0.2464], ["P", 0.625, 0.125, 0.2464], ["P", 0.875, 0.375, 0.2464], ["P", 0.625, 0.625, 0.2464], ["P", 0.875, 0.875, 0.2464], ["Ga", 0.0, 0.0, 0.2112], ["Ga", 0.25, 0.25, 0.2112], ["Ga", 0.0, 0.5, 0.2112], ["Ga", 0.25, 0.75, 0.2112], ["Ga", 0.5, 0.0, 0.2112], ["Ga", 0.75, 0.25, 0.2112], ["Ga", 0.5, 0.5, 0.2112], ["Ga", 0.75, 0.75, 0.2112], ["P", 0.125, 0.375, 0.176], ["P", 0.375, 0.125, 0.176], ["P", 0.125, 0.875, 0.176], ["P", 0.375, 0.625, 0.176], ["P", 0.625, 0.375, 0.176], ["P", 0.875, 0.125, 0.176], ["P", 0.625, 0.875, 0.176], ["P", 0.875, 0.625, 0.176], ["Ga", 0.0, 0.25, 0.1408], ["Ga", 0.25, 0.0, 0.1408], ["Ga", 0.0, 0.75, 0.1408], ["Ga", 0.25, 0.5, 0.1408], ["Ga", 0.5, 0.25, 0.1408], ["Ga", 0.75, 0.0, 0.1408], ["Ga", 0.5, 0.75, 0.1408], ["Ga", 0.75, 0.5, 0.1408], ["P", 0.125, 0.125, 0.1056], ["P", 0.375, 0.375, 0.1056], ["P", 0.125, 0.625, 0.1056], ["P", 0.375, 0.875, 0.1056], ["P", 0.625, 0.125, 0.1056], ["P", 0.875, 0.375, 0.1056], ["P", 0.625, 0.625, 0.1056], ["P", 0.875, 0.875, 0.1056], ["Ga", 0.9974, 0.0013, 0.0703], ["Ga", 0.2508, 0.2503, 0.0698], ["Ga", 0.0005, 0.501, 0.0665], ["Ga", 0.244, 0.7463, 0.0699], ["Ga", 0.4986, 0.0023, 0.0715], ["Ga", 0.7544, 0.2536, 0.0695], ["Ga", 0.4997, 0.4998, 0.0706], ["Ga", 0.7485, 0.7534, 0.0696], ["P", 0.133, 0.3652, 0.0294], ["P", 0.3784, 0.1246, 0.0352], ["P", 0.1113, 0.8678, 0.035], ["P", 0.366, 0.6147, 0.0356], ["P", 0.6312, 0.383, 0.0346], ["P", 0.8833, 0.1326, 0.0336], ["P", 0.6211, 0.8838, 0.0355], ["P", 0.8687, 0.6369, 0.0297], ["Ga", 0.0431, 0.2066, 0.9935], ["Ga", 0.2514, 0.9871, 0.0051], ["Ga", 0.9553, 0.7977, 0.9934], ["Ga", 0.2905, 0.4584, 0.995], ["Ga", 0.5155, 0.2452, 0.0016], ["Ga", 0.7402, 0.0213, 0.0014], ["Ga", 0.4803, 0.7592, 0.0057], ["Ga", 0.7058, 0.5448, 0.9975], ["O", 0.6558, 0.8588, 0.6667], ["O", 0.3218, 0.5386, 0.4613], ["O", 0.1266, 0.2269, 0.6484], ["Sr", 0.6636, 0.9213, 0.6059], ["O", 0.9234, 0.4339, 0.897], ["Sr", 0.7766, 0.2956, 0.9333], ["O", 0.0554, 0.701, 0.5969], ["Sr", 0.827, 0.49, 0.8445], ["Sr", 0.8213, 0.1993, 0.6034], ["Sr", 0.1186, 0.3383, 0.7856], ["Sr", 0.7271, 0.7788, 0.8212], ["O", 0.2822, 0.0971, 0.5451], ["O", 0.2944, 0.9474, 0.813], ["O", 0.4701, 0.7511, 0.92], ["O", 0.3645, 0.0236, 0.8978], ["O", 0.0583, 0.6923, 0.4572], ["O", 0.5541, 0.5174, 0.3982], ["Sr", 0.9996, 0.51, 0.9483], ["O", 0.887, 0.6536, 0.8036], ["Sr", 0.9951, 0.185, 0.4231], ["Sr", 0.6148, 0.7701, 0.5255], ["Sr", 0.5014, 0.7048, 0.6747], ["Sr", 0.1936, 0.7424, 0.6615], ["Sr", 0.6365, 0.3311, 0.6645], ["O", 0.7498, 0.417, 0.4746], ["O", 0.0818, 0.0776, 0.7858], ["O", 0.2006, 0.5193, 0.8207], ["Sr", 0.2777, 0.389, 0.6868], ["Nb", 0.6295, 0.3815, 0.5068], ["Sr", 0.924, 0.2364, 0.6923], ["O", 0.0629, 0.2973, 0.4748], ["Sr", 0.3167, 0.8718, 0.5758], ["O", 0.5155, 0.942, 0.5522], ["O", 0.2714, 0.6555, 0.5435], ["O", 0.8694, 0.8848, 0.3699], ["Sr", 0.025, 0.2636, 0.8776], ["O", 0.0695, 0.9627, 0.8587], ["O", 0.4183, 0.3561, 0.9763], ["O", 0.9527, 0.3372, 0.7449], ["O", 0.7979, 0.8827, 0.5459], ["O", 0.8425, 0.3606, 0.6447], ["Sr", 0.3159, 0.6351, 0.7606], ["O", 0.3364, 0.7793, 0.7117], ["O", 0.3915, 0.7498, 0.623], ["O", 0.0725, 0.013, 0.6949], ["O", 0.248, 0.699, 0.8736], ["O", 0.9699, 0.1578, 0.5515], ["Sr", 0.9771, 0.5406, 0.6396], ["Sr", 0.9458, 0.3787, 0.5205], ["O", 0.1404, 0.0741, 0.977], ["O", 0.3664, 0.3939, 0.3687], ["O", 0.4735, 0.4778, 0.6661], ["O", 0.6069, 0.1409, 0.6234], ["O", 0.2192, 0.2385, 0.4036], ["Sr", 0.4262, 0.8527, 0.8641], ["O", 0.2141, 0.2033, 0.8417], ["O", 0.1175, 0.4615, 0.5563], ["O", 0.9932, 0.551, 0.3937], ["Sr", 0.1205, 0.0869, 0.5021], ["O", 0.3621, 0.8717, 0.9838], ["Sr", 0.3623, 0.5325, 0.6107], ["Sr", 0.2804, 0.0103, 0.4067], ["Sr", 0.3306, 0.4544, 0.5219], ["O", 0.72, 0.1674, 0.7048], ["Sr", 0.4142, 0.3759, 0.4293], ["O", 0.023, 0.7601, 0.9511], ["O", 0.5834, 0.8611, 0.4709], ["O", 0.0675, 0.0129, 0.3906], ["Sr", 0.0358, 0.7734, 0.4025], ["Sr", 0.9913, 0.9261, 0.5808], ["O", 0.6613, 0.1337, 0.3761], ["O", 0.2678, 0.7752, 0.3926], ["Sr", 0.1722, 0.2508, 0.5816], ["Sr", 0.4717, 0.53, 0.9347], ["Sr", 0.8569, 0.1814, 0.7802], ["Nb", 0.1658, 0.0455, 0.8267], ["Sr", 0.3966, 0.2216, 0.8776], ["O", 0.6289, 0.1347, 0.9772], ["O", 0.5867, 0.6561, 0.981], ["O", 0.39, 0.4498, 0.8787], ["O", 0.6235, 0.2066, 0.8791], ["O", 0.8396, 0.9154, 0.9742], ["O", 0.0952, 0.8142, 0.5314], ["Sr", 0.7037, 0.7294, 0.9235], ["Sr", 0.4849, 0.1753, 0.5722], ["O", 0.9768, 0.6939, 0.6845], ["O", 0.6517, 0.937, 0.8907], ["O", 0.1336, 0.7458, 0.7685], ["O", 0.715, 0.6624, 0.8681], ["O", 0.1897, 0.5262, 0.6483], ["Sr", 0.7174, 0.9517, 0.4225], ["Sr", 0.2095, 0.9253, 0.7446], ["O", 0.864, 0.9968, 0.6247], ["O", 0.2675, 0.9687, 0.4669], ["O", 0.4968, 0.9507, 0.3961], ["O", 0.2464, 0.5405, 0.9557], ["Nb", 0.0927, 0.6411, 0.5532], ["O", 0.8596, 0.3441, 0.3762], ["Sr", 0.87, 0.8876, 0.6783], ["O", 0.5648, 0.5247, 0.5238], ["Sr", 0.4981, 0.9739, 0.9414], ["O", 0.1886, 0.97, 0.6241], ["O", 0.9473, 0.6063, 0.5285], ["O", 0.7447, 0.0261, 0.8243], ["Nb", 0.7239, 0.0721, 0.8702], ["O", 0.7018, 0.2796, 0.5407], ["O", 0.3674, 0.3495, 0.5761], ["Sr", 0.2494, 0.7502, 0.9375], ["Sr", 0.5602, 0.0451, 0.6819], ["Sr", 0.9194, 0.7924, 0.4947], ["O", 0.8633, 0.111, 0.896], ["Sr", 0.2441, 0.7513, 0.4821], ["Sr", 0.4928, 0.7346, 0.4179], ["Sr", 0.1203, 0.4854, 0.4414], ["O", 0.982, 0.2659, 0.9535], ["O", 0.4339, 0.6532, 0.8218], ["O", 0.7553, 0.502, 0.9542], ["Nb", 0.1829, 0.0746, 0.6623], ["Sr", 0.0005, 0.5875, 0.7415], ["Sr", 0.7934, 0.0742, 0.5175], ["Sr", 0.4421, 0.0314, 0.4962], ["O", 0.8891, 0.0172, 0.4651], ["Nb", 0.3236, 0.5709, 0.8498], ["O", 0.2084, 0.4673, 0.7402], ["Sr", 0.0033, 0.9872, 0.9308], ["Sr", 0.0737, 0.7351, 0.8252], ["O", 0.3295, 0.1043, 0.6848], ["Sr", 0.768, 0.5173, 0.4141], ["O", 0.5003, 0.2878, 0.4883], ["O", 0.9306, 0.2987, 0.825], ["O", 0.713, 0.7304, 0.3994]]}, "definitions": "The barrier for holes is the channel's valence edge less the insulator's, and that for electrons is the insulator's conduction edge less the channel's. By our own rule, the glass's valence edge passes over one filled level for every 20 anions, which in oxides usually puts it 0.2 to 0.7 eV under the highest, and with nitrogen can put it further. Its conduction edge passes over up to as many empty levels that are spread over fewer than ten atoms.", "run_times": ["r²SCAN and HSE06 on the channel's crystal in our DFT code (8 atoms): 15 s on 16 vCPUs (AMD EPYC).", "melt, quench and vibrations of the glass with PET-MAD, 6 runs (94 atoms): 1,739 to 2,631 s each on 4 vCPUs (AMD EPYC).", "r²SCAN relaxation of the glass in our DFT code, 6 runs (94 atoms): 145 to 549 s each on 16 vCPUs (AMD EPYC, Intel Xeon).", "levels of the glass in our DFT code, once with HSE06 and twice with dielectric-dependent PBE0, 6 runs (94 atoms): 224 to 423 s each on 16 vCPUs (AMD EPYC, Intel Xeon).", "melt and quench of the insulator on the channel with PET-MAD, 10 runs (219 atoms): 458 to 4,685 s each on 16 vCPUs (AMD EPYC, Intel Xeon).", "r²SCAN relaxation of the stack in our DFT code, 10 runs (219 atoms): 253 to 476 s each on 16 vCPUs (AMD EPYC, Intel Xeon)."]}